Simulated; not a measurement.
{"material": "amorphous Ti₅₇Nb₄₃ oxide", "nominal_atomic_percent": {"Nb": 13.37, "O": 68.9, "Ti": 17.73}, "how_its_cells_were_made": "The learned potential PET-MAD-S 1.6 cooled 6 melts of about 102 atoms (starting temperature 3200 to 3800 K) at 71 to 84 K/ps, with its pressure corrected to DFT's, to 45% of their starting temperature, and then to 300 K in a few ps. VASP, in r²SCAN+rVV10 without spin, then relaxed each glass's atoms and volume at 0 K. Springs kept the hot anions from pairing. So fast a quench leaves more disorder than a real glass has, and the composition may really crystallise or unmix.", "cell": "Number 2 of 6. One cell's values scatter about the glass's.", "atoms_in_the_cell": {"Nb": 14, "O": 71, "Ti": 18}, "structure": {"method": "A learned potential's quench, last relaxed in r²SCAN+rVV10 by our DFT code.", "cubic_cell_side_angstrom": 10.73, "positions_angstrom": {"Nb": [[10.51, 3.19, 9.64], [6.19, 5.72, 2.03], [6.66, 9.28, 8.74], [4.22, 6.55, 7.72], [3.36, 4.26, 2.81], [5.73, 0.44, 1.29], [0.47, 3.52, 4.43], [5.66, 2.48, 4.42], [10.37, 8.51, 0.83], [9.87, 6.82, 8.95], [10.29, 9.89, 7.61], [1.96, 7.02, 2.65], [2.55, 9.09, 5.58], [2.89, 1.6, 0.3]], "O": [[0.1, 5.19, 5.52], [1.79, 0.41, 1.39], [4.3, 8.76, 4.72], [6.28, 6.88, 3.82], [6.05, 7.47, 8.09], [9.1, 7.84, 7.39], [2.68, 5.46, 7.63], [4.86, 4.37, 1.48], [3.53, 8.34, 7.32], [3.34, 6.9, 9.82], [6.22, 4.39, 3.67], [5.75, 9.66, 2.38], [9.78, 0.46, 3.18], [0.52, 0.65, 7.89], [7.59, 7.97, 9.9], [0.1, 6.52, 2.47], [1.05, 2.36, 10.69], [6.72, 5.04, 0.15], [5.53, 7.24, 1.31], [1.48, 7.88, 0.77], [1.9, 7.62, 4.45], [1.66, 4.8, 3.53], [1.44, 3.19, 8.39], [7.74, 1.73, 7.02], [2.92, 0.05, 6.8], [9.55, 7.84, 4.63], [5.72, 1.06, 5.64], [9.73, 6.74, 0.21], [7.58, 2.0, 4.05], [2.29, 5.45, 1.22], [1.06, 1.99, 3.61], [2.86, 2.79, 1.8], [5.39, 0.28, 8.28], [0.26, 6.45, 7.43], [1.54, 3.13, 6.01], [8.18, 5.5, 5.86], [4.02, 2.53, 7.18], [4.9, 2.04, 0.26], [9.13, 1.93, 9.57], [5.38, 1.59, 2.81], [9.57, 2.84, 5.3], [9.34, 10.46, 6.1], [3.32, 8.41, 2.12], [2.94, 1.14, 9.12], [6.46, 3.63, 6.04], [3.4, 3.83, 10.06], [0.34, 9.14, 2.67], [9.63, 4.12, 0.27], [9.86, 3.82, 7.75], [9.95, 10.34, 0.4], [0.9, 8.96, 6.63], [4.01, 10.6, 0.67], [2.36, 9.47, 9.65], [0.61, 5.27, 9.45], [9.8, 3.66, 2.84], [8.74, 8.54, 1.94], [8.09, 5.75, 2.22], [4.8, 9.01, 9.6], [6.87, 9.53, 6.85], [7.61, 9.93, 4.18], [7.8, 1.4, 1.36], [3.83, 6.18, 3.15], [5.22, 5.33, 8.91], [10.51, 8.57, 9.41], [6.25, 2.93, 8.98], [8.49, 10.21, 8.77], [2.1, 10.38, 4.33], [3.93, 3.3, 4.34], [4.95, 5.99, 6.1], [6.77, 10.49, 10.5], [8.32, 5.67, 8.74]], "Ti": [[1.02, 0.21, 2.96], [6.45, 5.5, 5.16], [2.35, 1.87, 7.38], [2.39, 5.36, 10.15], [7.52, 0.05, 5.76], [6.84, 6.34, 9.47], [5.28, 3.82, 10.27], [5.76, 1.97, 7.54], [8.45, 3.35, 6.56], [3.35, 8.59, 0.1], [3.63, 10.12, 8.45], [9.18, 9.25, 3.51], [8.55, 0.47, 10.42], [8.81, 1.98, 2.81], [4.95, 8.18, 3.16], [9.66, 6.7, 5.97], [9.69, 5.29, 1.69], [0.97, 4.65, 7.24]]}}, "density": {"method": "The volume that VASP's r²SCAN+rVV10 gave after the learned potential's quench.", "known_error": "It was 4% from the measured density (root mean square) in 45 oxide glasses and dense films.", "g_per_cm3": 4.43}, "thermal_conductivity": {"method": "Calculated by the harmonic theory of Allen and Feldman, in r²SCAN+rVV10 without spin, by our plane-wave PAW DFT code. That relaxed the cell's atoms again at its volume, to 0.003 eV/Å, and found its force constants by perturbation theory, at 500 eV and Γ. They were interpolated to 4×4×4 wavevectors, with the long-ranged forces of the Born charges. A mode's diffusivity sums its couplings to the others by the heat flux, and we gave that sum's delta function a Gaussian's standard deviation of 1.2 meV, which is four spacings of the lower half of the modes. The modes have Bose–Einstein statistics, and the structure is frozen at every temperature. Anharmonicity, the long free paths of sound waves, any electrons' heat and a film's interfaces are left out.", "known_error": "It usually reads low, and it failed its check on films. For about 55 bulk oxide glasses at room temperature, it gave a median 0.8 of the measured value, and 0.65 to 1.1 for eight in ten. About a quarter of those were measured as diffusivities, which we multiplied by our own heat capacities. For 19 oxide and nitride films the median was 0.8 too, but that range was 0.5 to 1.6, and it predicted the changes between one laboratory's films no better than assuming none. In–Zn and In–Ga–Zn oxides read 0.45 to 0.75, and no oxide of Hf or Zr could be checked. Other temperatures are nearly unchecked, and the cold values can be much lower still, as Si₃N₄'s was at 100 K.", "cautions": ["Some of these results are doubtful; see the notes after them."], "at_300_k_w_per_m_k": 1.05, "along_x_y_and_z_at_300_k_w_per_m_k": [1.0, 1.08, 1.06], "by_temperature_w_per_m_k": {"100 K": 0.486, "150 K": 0.702, "200 K": 0.858, "250 K": 0.969, "300 K": 1.05, "400 K": 1.15, "500 K": 1.21, "600 K": 1.24}, "notes_on_the_results": {"cautions": ["In this cell, some interpolated modes away from Γ are imaginary, and are left out."]}}, "dielectric_response": {"method": "Perturbation theory in r²SCAN+rVV10 by our DFT code, on a shifted 2×2×2 mesh, with the ions' part from the harmonic modes at Γ. One soft mode can dominate that part in a cell.", "known_error": "These weren't themselves checked against measurements. In 356 oxide cells both constants were a median 2% above those of a method in VASP, whose static constant erred by about 25% against measured oxides. That one was 1.6 to 1.8 times too high for five of nine films with much La or Zr, and only 0.4 to 0.6 of the four highest measured constants, those of Nb₂O₅, SrTa₂O₆, LaLuO₃ and a bismuth borate.", "electronic_dielectric_constant": 5.54, "static_dielectric_constant": 33.8, "mean_born_charges_e": {"Nb": 6.83, "O": -2.69, "Ti": 5.3}}, "run_times": ["r²SCAN+rVV10 relaxation, perturbation theory with a field and Allen–Feldman sums in our DFT code (103 atoms): 587 s on 16 vCPUs (AMD EPYC)."]}